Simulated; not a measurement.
{"formula": "NiS6F2", "space_group": "C2/m", "property": "electric field gradients and quadrupole couplings", "method": {"name": "r²SCAN+rVV10", "program": "our DFT code", "known_error": "In our tests on 74 crystals, none a known magnet or with a U, 83 quadrupole couplings lay typically 10% from the measured ones, but small ones can be far off, and in four salts with nearly degenerate d orbitals Fe's Mössbauer splittings were mostly 1.6 to 3 times too large."}, "notes": ["The gradients are for atoms at rest. Vzz is the tensor's principal value of largest size. A coupling is the size of eQVzz/h, for the isotope's tabulated quadrupole moment Q (Stone, IAEA, INDC(NDS)-0833, 2021). A site's number counts its element's sites in the structure's order.", "The gradient at Ni is less sure than the known error says. In our repeats of gradients over 0.3 × 10²¹ V/m² that passed our other checks, our DFT code's and VASP's sizes differed by over a quarter at 17 of 48 sites of Ni and 12 of 44 of Ir, against 4% of all others.", "The gradients are those of the magnetic state, whose order, uneven filling of the orbitals or slight distortion can give a site a gradient or an asymmetry that the structure's symmetry forbids. Where it makes a site's atoms differ, the largest is given. An NQR line leaves out the hyperfine field of that order, which would split it.", "The remaining notes are on the crystal's structure and ground state.", "Without a U, the gap in r²SCAN+rVV10 of a compound with moments on an open d shell can be several times too narrow.", "r²SCAN+rVV10 can choose the wrong magnetic order, or give one to a crystal that really has none."], "structure": {"cell": {"a": 8.356, "b": 10.704, "c": 3.475, "beta": 92.2}, "sites": [["Ni", "2a", 0, 0, 0], ["S", "4i", 0.2809, 0, 0.1286], ["S", "8j", 0.1111, 0.3466, 0.1308], ["F", "4h", 0, 0.1131, 0.5]], "relaxed_in": "r²SCAN+rVV10", "starting_structure": "a calculated one from the Alexandria database"}, "values": {"sites": {"Ni": {"Vzz_1e21_V_per_m2": -3.5, "asymmetry": 0.1, "isotope": "61Ni", "quadrupole_coupling_size_MHz": 13.7, "highest_NQR_line_MHz": 6.87}, "S1": {"Vzz_1e21_V_per_m2": -24.4, "asymmetry": 0.41, "Vzz_axis": "at 85° to its shortest bond (to S)", "isotope": "33S", "quadrupole_coupling_size_MHz": 41.0, "highest_NQR_line_MHz": 21.1}, "S2": {"Vzz_1e21_V_per_m2": -29.4, "asymmetry": 0.44, "Vzz_axis": "at 86° to its shortest bond (to S)", "isotope": "33S", "quadrupole_coupling_size_MHz": 49.3, "highest_NQR_line_MHz": 25.4}, "F": {"Vzz_1e21_V_per_m2": 9.93, "asymmetry": 0.39}}}, "ground_state": {"method": "r²SCAN+rVV10", "program": "our DFT code", "energy_above_hull_meV_per_atom": 212, "magnetic_order": "antiferromagnetic"}, "notes_on_the_results": {"notes": ["By Löwdin's projections, S1's p orbital along the axis of Vzz holds 1.79 electrons, and the two across it 1.16 each on average; S2's p orbital along the axis of Vzz holds 1.83 electrons, and the two across it 1.10 each on average. These counts move charge from anions to cations, so they compare only between sites with like neighbours, and to about 0.03 electron. In our tests such counts followed large changes of a gradient, but not always those of about 10%."]}, "run_times": {"this_property": ["Our DFT code, r²SCAN+rVV10 single point with electric field gradients (18 atoms, 162 k-points, spin-polarised): 46 s on 16 vCPUs (Intel Xeon).", "Our DFT code, r²SCAN+rVV10 single point (18 atoms, 162 k-points, spin-polarised): 61 s on 16 vCPUs (Intel Xeon).", "Together these used 29 vCPU-minutes."]}}